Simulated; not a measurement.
{"formula": "SrAg3Ga", "space_group": "I4mm", "property": "optical response and colour of a metal", "method": {"name": "r²SCAN", "program": "dft", "known_error": "In our tests on 21 metals, its reflectance near 633 nm missed the measured one by 4 percentage points in the median, but by 19 to 28 in copper, TiN and AuAl₂, and in an earlier test by 38 in VN."}, "notes": ["The spectrum is that of independent particles, without local fields or spin–orbit coupling. The free electrons' damping isn't calculated, but taken as 0.1 eV. The transitions between bands are smeared by 0.1 eV, and their lifetimes, which would smooth peaks and dips, are left out.", "A reflectance is a flat surface's at normal incidence, and the colour is that of its mirror reflection in daylight. They and ε are means over polarisations. The film is free-standing and has that mean ε, and the sunlight is AM1.5G. The sphere is far smaller than the wavelength, and a value for a range is a mean over photon energy.", "r²SCAN puts the filled d bands of Ag too high, so any transitions from them begin too low, in a true metal by some tenths of an eV.", "The lowest plasmon is taken as the first energy at which ε₁ rises through zero with an ε₂ under 2, or under 5 if that zero is sharp. The strongest peak of energy loss can lie far higher."], "values": {"unscreened_plasma_energy_of_free_electrons_eV": 5.42, "least_unscreened_plasma_energy_over_polarisations_eV": 5.23, "polarisation_of_plasmon_and_onset": "none, as they are those of the mean ε", "lowest_plasmon_eV": 3.9, "interband_onset_eV": null, "width_of_clear_window_above_plasmon_eV": 0.0, "reflectance_percent": {"450 nm": 73, "550 nm": 72, "633 nm": 73, "650 nm": 72}, "permittivity_at_633_nm": {"ε1": -13, "ε2": 12}, "interband_ε2": {"0.5 eV": 72, "0.75 eV": 48, "1 eV": 32, "1.25 eV": 21, "1.5 eV": 20, "2 eV": 11, "3 eV": 3.2, "5 eV": 4.0}, "plasmonic_quality_−ε1/ε2_at_633_nm": 1.1, "colour_CIELAB": {"L*": 88, "a*": 0, "b*": 0, "C*": 0}, "sunlight_absorbed_by_an_opaque_piece_percent": 25, "daylight_through_a_10_nm_film_percent": 36, "width_of_hyperbolic_range_eV": 0.0, "absorption_of_a_small_sphere_in_water_um2_per_um3": {"400 to 700 nm": 28, "700 to 1350 nm": 4.1}, "mean_interband_ε2_from_800_to_2500_nm": 36}, "structure": {"cell": {"a": 4.553, "c": 10.912}, "sites": [["Sr", "2a", 0, 0, 0], ["Ag", "2a", 0, 0, 0.3917], ["Ag", "4b", 0, 0.5, 0.243], ["Ga", "2a", 0, 0, 0.6263]], "relaxed_in": "r²SCAN", "starting_structure": "a calculated one from the Alexandria database"}, "ground_state": {"method": "r²SCAN", "program": "dft", "energy_above_hull_meV_per_atom": 62, "magnetic_order": "none"}, "notes_on_the_results": {"notes": ["The free electrons' plasma energy is 5.42 eV (5.5 across c and 5.2 along c). With the transitions between bands, the lowest plasmon lies at 3.90 eV, where the mean ε₁ rises through zero and ε₂, with the free electrons' part, is 2.4. With such a loss a zero counts only if its width is under a fifth of its energy, and this one's width is 0.74 eV. By axis, the lowest plasmons are: 7.95 eV (a zero at 4.00 eV is too damped) across c and 3.79 eV along c.", "Up to 8 eV, the mean ε₂ of the transitions between bands has a local peak of 4.1 at 5.4 eV. It is already over 1 at 0.3 eV, the lowest energy that is looked at, so no onset is given. It is over 1 at the plasmon, so no clear window, in which it would stay under 1, opens there.", "At 633 nm, by axis, ε is −11 + 14i across c and −18 + 7.8i along c. Depending on the polarisation, it reflects 67% across c and 84% along c, a contrast of 18 points by the unrounded values.", "Between 0.5 and 5 eV, a small sphere of it in water absorbs with its most prominent peak at 3.28 eV, where its cross-section for each volume is 148 μm² per μm³ and ε is −3.0 + 1.5i for the polarisation that absorbs most. The sphere's plasmon needs ε₁ near −3.5 and a small ε₂.", "From 4.39 eV to 5.22 eV, ε₁ is negative for one polarisation and positive for another, and that is the widest of several such stretches. But to count as hyperbolic it has to be larger in size than ε₂ in both, and no such range is 0.05 eV wide. Within that stretch it comes nearest at 4.62 eV, where ε is −0.76 + 4.0i across c and 0.62 + 3.2i along c."]}, "run_times": {"this_property": ["r²SCAN single point with independent-particle optics (5 atoms, 512 k-points, 80 bands, k·p interpolation between the k-points): 64 s on 4 vCPUs (AMD EPYC)."]}}